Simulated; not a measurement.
{"series": "Loss of Cl from MCl(OH)3 as a radical, in the gas", "what_changes": "the central atom, M", "about": "These values are gathered from the members' own records, and the series may have further members that aren't given here. A pair of members is compared in the methods that have both. The methods disagree on it if two put it in opposite orders, each by more than any stated margin, and it's otherwise too close to tell if one is within that margin. Signs are counted likewise. A percentage is null where the mean size is within the margin. Agreement between methods doesn't show that they're right.", "quantities": [{"quantity": "the reaction's enthalpy at 298 K, in kJ/mol", "methods_and_checks": [{"for": ["TiCl(OH)3", "ZrCl(OH)3", "HfCl(OH)3"], "about": "Single points, in Gaussian bases, on PBE0-D3(BJ) structures, with shared vibrational and spin–orbit terms. CCSD(T) is in a triple-zeta basis, with MP2's correction to quadruple zeta. A member may never have been made. The check that follows covers only the members that are marked as within it. On 30 measured transition metals' bond enthalpies (nearly all to F, Cl or methyl, and none of them to Zr or Hf), ωB97M-V is off by a mean of 18 kJ/mol (4.8%), and passes the marks that were set beforehand."}, {"for": ["SiCl(OH)3", "GeCl(OH)3", "SnCl(OH)3"], "about": "Single points, in Gaussian bases, on PBE0-D3(BJ) structures, with shared vibrational and spin–orbit terms. CCSD(T) is in a triple-zeta basis, with MP2's correction to quadruple zeta. A member may never have been made. The check that follows covers only the members that are marked as within it. On 36 measured main-group bond enthalpies (nearly all to H, halogens or alkyls, and none of them to Ga or In), ωB97M-V is off by a mean of 10 kJ/mol (3.1%), and passes the marks that were set beforehand."}], "members": [{"member": "TiCl(OH)3", "note": "It's within the check.", "ωB97M-V": 396.1, "PBE0-D3(BJ)": 407.0, "r²SCAN-D4": 437.1, "ωB97M(2)": 407.8, "CCSD(T)": 405.3}, {"member": "ZrCl(OH)3", "ωB97M-V": 499.0, "PBE0-D3(BJ)": 493.1, "r²SCAN-D4": 498.6, "ωB97M(2)": 493.6, "CCSD(T)": 489.9}, {"member": "HfCl(OH)3", "ωB97M-V": 519.0, "PBE0-D3(BJ)": 508.8, "r²SCAN-D4": 514.0, "ωB97M(2)": 512.6, "CCSD(T)": 512.6}, {"member": "SiCl(OH)3", "note": "It's within the check.", "ωB97M-V": 503.0, "PBE0-D3(BJ)": 484.0, "r²SCAN-D4": 483.1, "ωB97M(2)": 495.7, "CCSD(T)": 491.7}, {"member": "GeCl(OH)3", "note": "It's within the check.", "ωB97M-V": 400.1, "PBE0-D3(BJ)": 396.9, "r²SCAN-D4": 393.4, "ωB97M(2)": 404.6, "CCSD(T)": 405.2}, {"member": "SnCl(OH)3", "note": "It's within the check.", "ωB97M-V": 366.2, "PBE0-D3(BJ)": 360.0, "r²SCAN-D4": 356.9, "ωB97M(2)": 367.8, "CCSD(T)": 365.3}], "agreement": {"margin": 4.0, "all methods": {"on_each_member's_sign": {"agree": 6, "disagree": 0}, "on_each_pair's_order": {"agree": 13, "disagree": 0, "too_close_to_tell": 2}}, "PBE0-D3(BJ) against ωB97M-V": {"on_each_member's_sign": {"agree": 6, "disagree": 0}, "on_each_pair's_order": {"agree": 13, "disagree": 0, "too_close_to_tell": 2}, "mean_difference": -5.6, "mean_absolute_difference_as_percent_of_the_mean_size": 2.1, "mean_absolute_difference_in_changes_between_members_as_percent_of_their_mean_size": 14.4}, "r²SCAN-D4 against ωB97M-V": {"on_each_member's_sign": {"agree": 6, "disagree": 0}, "on_each_pair's_order": {"agree": 13, "disagree": 0, "too_close_to_tell": 2}, "mean_difference": -0.05, "mean_absolute_difference_as_percent_of_the_mean_size": 3.1, "mean_absolute_difference_in_changes_between_members_as_percent_of_their_mean_size": 28.1}, "ωB97M(2) against ωB97M-V": {"on_each_member's_sign": {"agree": 6, "disagree": 0}, "on_each_pair's_order": {"agree": 13, "disagree": 0, "too_close_to_tell": 2}, "mean_difference": -0.217, "mean_absolute_difference_as_percent_of_the_mean_size": 1.4, "mean_absolute_difference_in_changes_between_members_as_percent_of_their_mean_size": 11.4}, "CCSD(T) against ωB97M-V": {"on_each_member's_sign": {"agree": 6, "disagree": 0}, "on_each_pair's_order": {"agree": 13, "disagree": 0, "too_close_to_tell": 2}, "mean_difference": -2.23, "mean_absolute_difference_as_percent_of_the_mean_size": 1.6, "mean_absolute_difference_in_changes_between_members_as_percent_of_their_mean_size": 12.7}}}, {"quantity": "the length of the bond that breaks, in Å", "methods_and_checks": ["Relaxed in PBE0-D3(BJ), in the DFT code. On 33 measured gas-phase bond lengths, PBE0-D3(BJ) is off by a mean of 0.009 Å (0.5%), and passes the marks that were set beforehand."], "members": [{"member": "TiCl(OH)3", "PBE0-D3(BJ)": 2.223}, {"member": "ZrCl(OH)3", "PBE0-D3(BJ)": 2.382}, {"member": "HfCl(OH)3", "PBE0-D3(BJ)": 2.361}, {"member": "SiCl(OH)3", "PBE0-D3(BJ)": 2.059}, {"member": "GeCl(OH)3", "PBE0-D3(BJ)": 2.144}, {"member": "SnCl(OH)3", "PBE0-D3(BJ)": 2.307}]}]}